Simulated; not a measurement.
{"formula": "Co2Pt3Cu", "space_group": "P4/mmm", "property": "magnetocrystalline anisotropy and orbital moments", "method": {"name": "r²SCAN with spin–orbit coupling, in the projected form, by second variation, summed by tetrahedra", "program": "dft", "known_error": "On 20 ferromagnetic metals in our tests, given their measured structures and orders, it had the measured easy direction for 16 and the anisotropy constant within a factor of two for 10, but another order can reverse its sign. r²SCAN has no unique form for spins that can tilt. On 60 random magnets with small cells, in the DFT code but with smearing, older PAW data and coarser k-meshes, the spin–orbit part in its multicollinear form, which we trust less, differed from the projected form's by a median of 21%, and had the other sign for 6. In the projected form, second variation came within 10% of self-consistent runs for 56 of the 58 of those that had both."}, "notes": ["The anisotropy field is 2K/M, the magnetic hardness is √(K/μ₀M²), and the bound on the energy product is for a coercivity as large as that field.", "With so heavy an element, second variation can be a third off a self-consistent result.", "The anisotropy is for 0 K, and includes the dipolar energy. We haven't tested the orbital moments against measurements.", "An element's sites are numbered as they come in the structure.", "The remaining notes are on the crystal's structure and ground state.", "r²SCAN puts the magnetic metals Cr, Fe and Co too low in energy beside many of their compounds, so one that has been made can seem unstable, most of all where that element is among its competing phases.", "r²SCAN can give a metal moments that are too large, or that the real one lacks, and can choose the wrong order."], "values": {"anisotropy_constant_MJ_per_m3": 5.33, "anisotropy_energy_meV_per_magnetic_atom": 1.3, "easy_axis": "c", "direction_is_clear_of_the_k_point_error": true, "anisotropy_field_T": 18, "magnetic_hardness_parameter": 3.42, "bound_on_the_energy_product_kJ_per_m3": 114, "spin_magnetisation_T": 0.76, "orbital_moments_μB": {"spins along c": {"Co": 0.097, "Pt1": 0.089, "Pt2": 0.062, "Cu": -0.004}, "spins along a": {"Co": 0.065, "Pt1": 0.092, "Pt2": 0.074, "Cu": -0.014}}}, "structure": {"cell": {"a": 2.704, "c": 10.981}, "sites": [["Co", "2g", 0, 0, 0.1688], ["Pt", "1c", 0.5, 0.5, 0], ["Pt", "2h", 0.5, 0.5, 0.3316], ["Cu", "1b", 0, 0, 0.5]], "relaxed_in": "r²SCAN", "starting_structure": "a calculated one from the Alexandria database"}, "ground_state": {"method": "r²SCAN", "program": "dft", "energy_above_hull_meV_per_atom": 1, "magnetic_order": "ferromagnetic"}, "notes_on_the_results": {"notes": ["Spin–orbit coupling is added to the collinear state by second variation. In r²SCAN the spin moments within atomic spheres are Co 2.24, Pt1 0.41, Pt2 0.29, Cu 0.05 μB. The magnetic atoms are taken to be those of Co.", "The easy axis is c. Spins at right angles to it, along a, cost 1.33 meV per magnetic atom more, so K = 5.33 MJ/m³, to within about 0.10 from the k-points and how they are summed.", "In meV per magnetic atom, the energy along a less that along c is made of +1.33 from spin–orbit coupling in second variation with smearing, +0.05 from removing the smearing and −0.04 from the dipolar fields between the atoms (without a sample's shape). Half the change in each element's spin–orbit energy is Co −0.10, Pt +1.20, Cu +0.05. That splits what two elements cause together equally between them, and would add up to the first part if second order were exact.", "Orbital moments are means over a site's atoms, projected on orthogonalised (Löwdin) atomic orbitals, in second variation, and positive where parallel to the atom's spin.", "The dipolar part is summed over the spin density of the run without spin–orbit coupling. It leaves out each atom's field on itself, taking an atom to be all the points that lie nearest to it.", "In its projected form, r²SCAN sees the spin density only along the direction that is being tested, so a tilt of the spins away from that direction has no exchange field.", "The finest k-mesh has 17,496 points. The directions' energies are summed on it by tetrahedra, which have no smearing but converge more slowly with the k-mesh. The density, the spin and orbital moments and the elements' shares have a Gaussian smearing of 0.1 eV. The PAW data and the cutoff, of 627 eV, are the defaults of the DFT code."]}, "run_times": {"this_property": ["r²SCAN single point (6 atoms, 648 k-points, spin-polarised): 50 s on 4 vCPUs (Intel Xeon).", "NumPy and SciPy, dipolar sum over the spin density: 5 s on 4 vCPUs (Intel Xeon).", "r²SCAN single point with force-theorem magnetic anisotropy, continued from the converged state, 2 runs (6 atoms, 648 k-points, spin-polarised): 5.6 min (5,184-point k-mesh for the non-self-consistent bands) and 12 min (17,496-point k-mesh for the non-self-consistent bands) on 4 vCPUs (Intel Xeon).", "Together these used 73 vCPU-minutes."]}}